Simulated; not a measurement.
{"formula": "La2MnRh4Sb3", "space_group": "P-4m2", "property": "relaxed structure and formation energy", "method": {"name": "r²SCAN", "program": "dft", "known_error": "On magnetic metals in our tests, it missed measured formation enthalpies by 0.08 eV per atom and volumes by 2% on average. Its competing phases and elements may have used any of our builds. Put on one zero, their energies agreed within 0.13 meV per atom in nine of ten, but about one magnetic run in fifty ended in another state."}, "notes": ["A learned potential took the relaxation's first steps, and DFT finished it. No distortion of lower symmetry was looked for, except any that an order of spins or orbitals brings, so the crystal may be unstable against one.", "The hull is built from a list of measured and predicted phases of these elements, in the same method. Most of those were relaxed by a learned potential and then loosely by DFT, which in a few left the potential's cell as it was.", "In our tests the cohesive energies of 22 transition metals missed by 0.4 eV per atom on average, and a compound carries its elements' errors in proportion.", "The states at the Fermi level are averaged over about 0.1 eV.", "A label such as Rh1 counts that element's sites, in the structure's order.", "Our list of phases has no other structure of this formula, so none was compared.", "r²SCAN can give a metal moments that are too large, or that the real one lacks, and can choose the wrong order."], "structure": {"cell": {"a": 4.433, "c": 10.7}, "sites": [["La", "2g", 0, 0.5, 0.2478], ["Mn", "1a", 0, 0, 0], ["Rh", "1c", 0.5, 0.5, 0.5], ["Rh", "1d", 0, 0, 0.5], ["Rh", "2g", 0, 0.5, 0.8749], ["Sb", "1b", 0.5, 0.5, 0], ["Sb", "2g", 0, 0.5, 0.6338]], "relaxed_in": "r²SCAN", "before_relaxation": {"source": "a calculated one from the Alexandria database", "space_group": "P-4m2", "cell": {"a": 4.399, "c": 10.967}, "sites": [["La", "2g", 0, 0.5, 0.2431], ["Mn", "1a", 0, 0, 0], ["Rh", "1c", 0.5, 0.5, 0.5], ["Rh", "1d", 0, 0, 0.5], ["Rh", "2g", 0, 0.5, 0.8697], ["Sb", "1b", 0.5, 0.5, 0], ["Sb", "2g", 0, 0.5, 0.6344]]}}, "values": {"formation_energy_eV_per_atom": -0.904, "energy_above_hull_meV_per_atom": 0, "cohesive_energy_eV_per_atom": 4.95, "band_gap_eV": 0.0, "states_at_fermi_level_per_eV_per_atom": 0.49, "unenhanced_sommerfeld_coefficient_mJ_per_K2_per_mol_of_atoms": 1.15, "density_g_per_cm3": 8.76, "volume_Å3_per_atom": 21.03, "magnetic_order": "ferrimagnetic", "kind_of_order_is_decided_in_this_method": true, "net_moment_μB_per_formula_unit": 0.3, "dimensions_of_bonding": 3, "is_polar": false, "nearest_neighbours_Å": {"Rh–Sb": 2.58, "Mn–Rh": 2.59, "La–Sb": 3.38}, "neighbours": {"La": "6 Sb (4 at 3.38 and 2 at 3.46 Å), 8 Rh (4 at 3.40 and 4 at 3.49 Å) and 2 Mn at 3.46 Å [1 more Sb at 4.13 Å]", "Mn": "4 Rh at 2.59 Å, 4 Sb at 3.13 Å and 4 La at 3.46 Å [distorted cuboctahedron]", "Rh1 and Rh2": "4 Sb at 2.64 Å, 4 Rh at 3.13 Å and 4 La at 3.49 Å", "Rh3": "3 Sb (1 at 2.58 and 2 at 2.59 Å), 2 Mn at 2.59 Å and 4 La at 3.40 Å", "Sb1": "4 Rh at 2.59 Å, 4 Mn at 3.13 Å and 4 La at 3.46 Å [distorted cuboctahedron]", "Sb2": "5 Rh (1 at 2.58 and 4 at 2.64 Å) and 4 La at 3.38 Å"}, "lowest_mixture_of_other_formulas": [{"formula": "LaRhSb", "space_group": "Pnma", "share_of_atoms": 0.4, "formation_energy_eV_per_atom": -1.1, "structure_is_from": "the Materials Project"}, {"formula": "LaRh2Sb2", "space_group": "P4/nmm", "share_of_atoms": 0.333, "formation_energy_eV_per_atom": -0.944, "structure_is_by_analogy": true}, {"formula": "Mn3Rh4Sb", "space_group": "I4/mmm", "share_of_atoms": 0.267, "formation_energy_eV_per_atom": -0.53, "structure_is_by_analogy": true}], "energy_above_that_mixture_meV_per_atom": -8}, "notes_on_the_results": {"notes": ["The formation energy is relative to double hcp La, antiferromagnetic δ-Mn (lower in r²SCAN than its usual form), fcc Rh and rhombohedral Sb.", "The relaxed crystal is itself among the listed phases, one from Alexandria.", "Its bands and formation energy have no values with spin–orbit coupling, since the further runs for that didn't find the crystal's magnetic state again. Those runs have no gap, with the coupling or without it."]}, "run_times": {"relaxation_and_ground_state": ["The learned potential PET-OMat, first guess at the structure, which DFT may not use (10 atoms): 10 s on 4 vCPUs (AMD EPYC).", "r²SCAN single point, 3 runs (10 atoms, spin-polarised): from 29 s (64 k-points) to 55 s (324 k-points, light settings) on 4 vCPUs (AMD EPYC), summing to 2.0 min.", "r²SCAN single point, 10 runs (spin-polarised): from 22 s (20 atoms, 128 k-points, light settings) to 2.6 min (40 atoms, 128 k-points) on 16 vCPUs, summing to 11 min.", "r²SCAN relaxation, 3 runs (spin-polarised, 5 steps): from 25 s (10 atoms, 196 k-points) to 2.4 min (40 atoms, 49 k-points) on 16 vCPUs (AMD EPYC), summing to 3.9 min.", "r²SCAN single point with band energies (40 atoms, 128 k-points, bands at 44 k-points, spin-polarised): 4.5 min on 16 vCPUs (AMD EPYC).", "r²SCAN single point with density of states (40 atoms, 25 k-points, 200-point k-mesh for the density of states, spin-polarised): 1.7 min on 16 vCPUs (AMD EPYC).", "r²SCAN+SOC single point with density of states (40 atoms, 25 k-points, 200-point k-mesh for the density of states): 4.3 min on 16 vCPUs (AMD EPYC).", "Together these used 6.9 vCPU-hours."]}}